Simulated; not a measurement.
{"formula": "BiTeCl", "space_group": "P6_3mc", "property": "relaxed structure and ground state", "method": {"name": "vdW-DF2", "program": "VASP 6.6.1", "in_general": "The crystal is relaxed with density functional theory in VASP, a plane-wave PAW code, using vdW-DF2, a nonlocal van der Waals functional, with spin. DFT starts from a learned potential's guess (PET-MAD or PET-OMat) where that lies near the starting structure, and from the starting structure too where the guess goes far. A few collinear magnetic orders are tried wherever a moment survives, and the relaxation keeps the starting symmetry unless such an order lowers it. All this is at 0 K, for perfectly ordered crystals, without zero-point energy, spin–orbit coupling or a Hubbard U. VASP gives the energies, forces and stresses, and our own optimiser moves the atoms and the cell, with the stress corrected for the finite cutoff.", "caveats": ["Spin–orbit coupling, which is left out, may narrow or close this gap. In our tests on 266 insulators with bismuth, pooled over methods from PBE and r²SCAN to hybrids and G₀W₀, it took 0.45 eV off the gap in the median, and up to 1.7."]}, "values": {"volume_Å3_per_atom": 36.89, "density_g_per_cm3": 5.58, "formation_energy_eV_per_atom": -0.704, "band_gap_eV": 1.02, "least_direct_gap_eV": 1.05, "magnetic_order": "none"}, "structure": {"cell": {"a": 4.453, "c": 12.892}, "sites": [["Bi", "2b", "1/3", "2/3", 0], ["Te", "2b", "1/3", "2/3", 0.3628], ["Cl", "2a", 0, 0, 0.1342]], "relaxed_in": "vdW-DF2", "starting_structure": "a calculated one from the Materials Project", "before_relaxation": {"space_group": "P6_3mc", "cell": {"a": 4.284, "c": 13.09}, "sites": [["Bi", "2b", "1/3", "2/3", 0], ["Te", "2b", "1/3", "2/3", 0.3668], ["Cl", "2a", 0, 0, 0.126]]}}, "notes_on_the_results": {"notes": ["Relaxed BiTeCl: space group P6_3mc, 6 atoms in the primitive cell, 36.89 Å³ per atom, 5.58 g/cm³", "Neighbours: Bi has 3 Cl at 3.10 Å and 3 Te at 3.12 Å. Te has 3 Bi at 3.12 Å. Cl has 3 Bi at 3.10 Å.", "The strongest bonds, judged by their lengths, form layers, and the shortest contact between those is Te–Cl at 3.91 Å.", "Formation energy: −0.704 eV per atom, from rhombohedral Bi (space group R-3m), trigonal Te (space group P3_121) and Cl₂ molecules.", "Magnetism: no moments survive from a start with parallel spins.", "Band gap (vdW-DF2): 1.02 eV, indirect, from a point near k = (0.03, 0.03, 0) to Γ. At their nearest, the two edges' k-points lie 0.09 Å⁻¹ apart. The least direct gap is 1.05 eV, at Γ. Spin–orbit coupling, which is left out, may narrow or close this gap. In our tests on 266 insulators with bismuth, pooled over methods from PBE and r²SCAN to hybrids and G₀W₀, it took 0.45 eV off the gap in the median, and up to 1.7. Here k is in the reciprocal axes of the conventional cell."]}, "run_times": {"this_calculation": ["VASP, vdW-DF2 single point (6 atoms, 32 k-points, spin-polarised, light settings): 37 s on 16 vCPUs (AMD EPYC).", "The learned potential PET-OMat, finite-difference Hessian to precondition DFT's relaxation, 3 runs (6 atoms): 7 to 12 s each on 4 vCPUs (AMD EPYC), summing to 28 s.", "VASP, vdW-DF2 relaxation, 3 runs (6 atoms): from 78 s (32 k-points, 4 steps) to 2.8 min (54 k-points, 4 steps) on 16 vCPUs (AMD EPYC), summing to 6.6 min.", "VASP, vdW-DF2 single point with band energies, 3 runs (6 atoms, 50 k-points): from 35 s (bands at 14 k-points) to 1.7 min (bands at 76 k-points) on 16 vCPUs, summing to 3.2 min.", "Together these used 2.8 vCPU-hours."]}}